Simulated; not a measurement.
{"formula": "Zr3Al3Si2", "space_group": "P-62m", "property": "electric field gradients and quadrupole couplings", "method": {"name": "r²SCAN", "program": "dft", "known_error": "In our tests on 74 crystals, 83 quadrupole couplings of various elements lay typically 10% from the measured ones, and within 25% four times in five, though small ones can be far off."}, "notes": ["The gradients are for atoms at rest. Vzz is the tensor's principal value of largest size. A coupling is the size of eQVzz/h, for the isotope's tabulated quadrupole moment Q (Stone, IAEA, INDC(NDS)-0833, 2021)."], "caution": "Some of these results are doubtful; see the notes after them.", "structure": {"cell": {"a": 6.583, "c": 3.787}, "sites": [["Zr", "3f", 0.3824, 0, 0], ["Al", "3g", 0.7546, 0, 0.5], ["Si", "2d", "1/3", "2/3", 0.5]], "relaxed_in": "r²SCAN", "starting_structure": "a calculated one from the Alexandria database"}, "values": {"sites": {"Zr": {"Vzz_1e21_V_per_m2": 3.66, "asymmetry": 0.28, "isotope": "91Zr", "quadrupole_coupling_size_MHz": 15.6, "highest_NQR_line_MHz": 4.61}, "Al": {"Vzz_1e21_V_per_m2": 1.38, "asymmetry": 0.23, "Vzz_axis": "at right angles to c", "isotope": "27Al", "quadrupole_coupling_size_MHz": 4.88, "highest_NQR_line_MHz": 1.45}, "Si": {"Vzz_1e21_V_per_m2": -1.53, "asymmetry": 0.0}}}, "ground_state": {"method": "r²SCAN", "program": "dft", "energy_above_hull_meV_per_atom": 71, "magnetic_order": "none"}, "notes_on_the_results": {"notes": ["By Löwdin's projections, Al's p orbital along the axis of Vzz holds 0.69 electrons, and the two across it 0.80 each on average. These counts move charge from anions to cations, so they compare only between sites with like neighbours, and to about 0.03 electron. In our tests an imbalance of under 0.2 electron followed the gradient poorly.", "At Zr and Si, a coarser mesh of k-points may change the gradient by up to a quarter, or by 0.04 × 10²¹ V/m² where it is small."]}, "run_times": {"this_property": ["r²SCAN single point with electric field gradients (8 atoms, 3,718 k-points): 11 s on 16 vCPUs (AMD EPYC).", "r²SCAN single point with electric field gradients (8 atoms, 1,700 k-points): 20 s on 4 vCPUs (AMD EPYC).", "r²SCAN single point (8 atoms, 832 k-points): 12 s on 4 vCPUs (AMD EPYC).", "Together these used 5.1 vCPU-minutes."]}}